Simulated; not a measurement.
{"formula": "CaRu2O6", "space_group": "Pnma", "property": "Mössbauer parameters", "of": {"nucleus": "99Ru"}, "method": {"name": "r²SCAN", "program": "dft", "known_error": "In our tests its isomer shifts missed 11 measured ones by 0.06 mm/s on average, of a range of 1.9."}, "notes": ["The parameters are for atoms at rest. Velocities are for the γ ray of 89.4 keV. The coupling is eQVzz, for the excited level's tabulated quadrupole moment Q of +231 mb (Stone, IAEA, INDC(NDS)-0833, 2021).", "The hyperfine field rests on the calculated magnetic order, leaves out its orbital and dipolar parts, which can be as large, and isn't given as a value. In our tests on two oxides, with parallel spins, it was 0.9 and 2.9 times the measured one.", "The isomer shift is against Ru metal, from the density at the nucleus by a straight line that is fitted to the measured shifts of 11 sites. Four of those are complex ions, which we calculated in salts of our own choice. We haven't compared this nucleus's calculated couplings with measured ones.", "The gradients are those of the magnetic state, whose order, uneven filling of the orbitals or slight distortion can give a site a gradient or an asymmetry that the structure's symmetry forbids.", "The gradient at Ru depends on how its open d shell is filled, which spin–orbit coupling, left out here, can change. In our tests on four salts of Fe with nearly degenerate d orbitals, the splittings were mostly 1.6 to 3 times too large.", "The remaining notes are on the crystal's structure and ground state.", "r²SCAN can choose the wrong magnetic order, or give one to a crystal that really has none."], "caution": "The crystal's structure or ground state is in some doubt; see the notes after the results.", "structure": {"cell": {"a": 10.782, "b": 7.309, "c": 5.294}, "sites": [["Ca", "4c", 0.0456, 0.25, 0.0452], ["Ru", "8d", 0.1394, 0.501, 0.5589], ["O", "4c", 0.1446, 0.25, 0.4457], ["O", "4c", 0.3744, 0.25, 0.1733], ["O", "8d", 0.0231, 0.5418, 0.2742], ["O", "8d", 0.2177, 0.0627, 0.8676]], "relaxed_in": "r²SCAN", "starting_structure": "a guess, made by putting other elements into another crystal's structure, and relaxing or resizing it with learned potentials"}, "values": {"sites": {"Ru": {"isomer_shift_mm_per_s": 0.05, "quadrupole_coupling_mm_per_s": -0.13, "Vzz_1e21_V_per_m2": -1.73, "asymmetry": 0.33, "Vzz_axis": "at 69° to its shortest bond (to O)", "contact_hyperfine_field_T": null}}}, "ground_state": {"method": "r²SCAN", "program": "dft", "energy_above_hull_meV_per_atom": 0, "magnetic_order": "antiferromagnetic"}, "notes_on_the_results": {"notes": ["At Ru the calculation gives a contact hyperfine field of size 48.7 T.", "By Löwdin's projections, Ru's d orbitals hold 5.99 electrons, and dxy + dx²−y² − (dxz + dyz)/2 − dz² is −0.01, with z along the axis of Vzz. These counts move charge from anions to cations, so they compare only between sites with like neighbours, and to about 0.03 electron. A positive imbalance makes Vzz more positive, but uneven p orbitals, which aren't counted, often outweigh it.", "The remaining notes are on the crystal's structure and ground state.", "Without a U, the gap in r²SCAN of a compound with moments on an open d shell can be several times too narrow.", "The ground state leaves out spin–orbit coupling, which is strong on Ru, and can change or remove the moments, and with them the order and any gap."]}, "run_times": {"this_property": ["r²SCAN single point with electric field gradients (36 atoms, 96 k-points, spin-polarised): 82 s on 16 vCPUs (AMD EPYC).", "r²SCAN single point (36 atoms, 96 k-points, spin-polarised): 81 s on 16 vCPUs (AMD EPYC).", "Together these used 43 vCPU-minutes."]}}